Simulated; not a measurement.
{"fragment": "Cl2", "formula": "Cl2", "face": "tetragonal MoSi₂(112)", "about": "Part of a network of reactions for the thermal atomic layer deposition of MoSi2 on itself. The slab was cut from the crystal at rev-vdW-DF2's lattice (a = 3.215, c = 7.867 Å), and is 8.3 Å thick, with its lowest 57% of atoms held and Si outermost. In rev-vdW-DF2 it had the lowest surface energy of 19 endings of 9 low-index faces that aren't polar, each in its smallest cell, at chemical potentials midway between those of the film's equilibria with its two neighbouring solids. In rev-vdW-DF2's tests of this slab with Cl, CO and an adatom, a finer k-mesh than the energies' moved an energy of adsorption by up to 0.02 eV (1.8%), a wider cell (where the site was the same) by 0.03 eV (2.3%), and more held layers by 0.09 eV (7.4%), where the percentages are of those energies' mean size. Its outer atoms shift off their symmetric places, in patterns that lie within 0.02 eV a cell of one another. The film is taken to be this form of the crystal, though it may grow in another, or be amorphous.", "method": "Plane-wave PAW DFT. rev-vdW-DF2 made the structures and vibrations, from starts that learned potentials proposed, and r²SCAN+rVV10, optB88-vdW and RPBE are single points on those structures. optB88-vdW is close kin to rev-vdW-DF2, so their agreement shows little, and RPBE has no dispersion, so it binds large fragments too weakly. A star marks what is adsorbed. Each fragment is alone in its cell on a clean face, where a film that grows is crowded and rough. Energies are electronic, with no zero-point energy unless they say so. The slab is Mo24Si60, with its lowest 48 atoms held, in a cell of 1.24 nm² by 25 Å, with a dipole correction. Its k-mesh is 2×2 shifted for structures and 3×3 for energies, which are extrapolated from a Gaussian smearing of 0.2 eV. Each energy had a search for lower electronic states. rev-vdW-DF2's also tested for a magnet, and the other methods have spin only where it found one. Free molecules and solids were relaxed in rev-vdW-DF2 too, in cells and meshes of their own, and each method has one cutoff for them and the slab. Atoms count as bonded within 1.22 times the sum of their covalent radii plus 0.1 Å, and hollows of different stacking aren't told apart. Wavenumbers are with the slab held still, so by the reduced mass the stretch of a bond to one of its atoms is too low, by up to about half where that atom is much the lighter.", "search": "The learned potential PET-MAD relaxed 40 starts, which were made by docking it at random sites. Another learned potential relaxed 48 more starts. DFT relaxed 3 of the proposed structures.", "known_errors": ["Against 9 binding energies of H, O and small molecules on Ru, Rh and Ir, derived from measurements, the mean absolute error was 0.33 eV (29% of the mean size) in rev-vdW-DF2, 0.49 (43%) in r²SCAN+rVV10, 0.33 (29%) in optB88-vdW and 0.29 (25%) in RPBE. In rev-vdW-DF2, all of them were too strong. RPBE's error is mostly that of NH₃ and two alkanes, which it binds too weakly or not at all. In rev-vdW-DF2, 7 differences between them of over 0.2 eV (0.61 on average) were 25% off, and 100% had the right sign. So rev-vdW-DF2 missed our pass mark (0.2 eV and 25%, with differences under 50% off and 85% right in sign). Trends between faces are barely tested. No measured case had a halogen, a precursor or a large ligand, or was on Mo or a compound.", "A random 75 early fragments were searched again, about three times as hard and from another seed. In rev-vdW-DF2 that found a state over 0.1 eV lower (3% of a mean formation energy) in 6 of them, by at most 0.8 eV. The larger ones among them had had about 50 to 65 starts on PET-MAD, where later ones have 112."], "first_starts_that_became_something_else_on_PET-MAD": {"2 Cl*": 40}, "outcome": "No minimum was found in which it stays whole. In rev-vdW-DF2 the lowest of its starts relaxed to 2 Cl*.", "run_times": ["a search for a fragment's poses with the learned potential PET-MAD (86 atoms): 175 s on 16 vCPUs (AMD EPYC).", "relaxations with a learned potential, and not DFT (86 atoms): 11 s on one shared H100.", "rev-vdW-DF2 relaxation of a slab, 4 runs (84 to 86 atoms): 23 to 149 s each on 16 vCPUs (AMD EPYC).", "rev-vdW-DF2 single point on a slab, with a search for lower electronic states, 2 runs (84 atoms): 16 to 186 s each on 16 vCPUs (AMD EPYC).", "r²SCAN+rVV10 single point on a slab, with a search for lower electronic states (84 atoms): 92 s on 16 vCPUs (AMD EPYC).", "optB88-vdW single point on a slab, with a search for lower electronic states (84 atoms): 29 s on 16 vCPUs (AMD EPYC).", "RPBE single point on a slab, with a search for lower electronic states (84 atoms): 41 s on 16 vCPUs (AMD EPYC)."]}